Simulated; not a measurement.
{"formula": "BiGaCrO6", "space_group": "P4_2nm", "property": "magnetic ordering temperature, exchange couplings and magnons", "method": {"name": "r²SCAN fit to collinear orders' energies, with a classical Monte Carlo", "program": "The DFT code and UppASD 6.0.2", "known_error": "On insulators in our tests, it came within a quarter of the measured ordering temperature for 8 of 17, and was mostly too high."}, "notes": ["The couplings are from the energies of collinear orders, with the relaxed crystal held. 14 runs were made, in cells of up to 36 atoms. The k-meshes have 50 to 100 points.", "The magnons are from linear spin-wave theory without anisotropy.", "The Curie–Weiss temperature is much rougher than an ordering temperature, and can have the wrong sign where couplings compete.", "A coupling's neighbours are the number of such pairs that an atom of its first site has, on average.", "With the same couplings, quantum spins S would have mean-field and Curie–Weiss temperatures (S + 1)/S times as large as these classical ones.", "For Cr, Mn, Fe and Ni, r²SCAN's couplings are about 1.2 to 2.2 times too strong (judging by Alaei et al., arXiv:2504.15764). Classical spins order too low, which partly hides that in the temperature.", "The values leave out spin–orbit coupling.", "The remaining notes are on the crystal's structure and ground state.", "r²SCAN can choose the wrong magnetic order, or give one to a crystal that really has none."], "caution": "Some of these results are doubtful; see the notes after them.", "values": {"neel_temperature_K": 19, "mean_field_temperature_K": 33, "curie_weiss_temperature_K": -67, "model_keeps_the_order": true, "magnon_bandwidth_meV": 11, "fastest_magnon_speed_km_per_s": 6.2, "slowest_magnon_speed_km_per_s": 2.6, "mean_spins_with_what_they_induce_μB": {"Cr": 2.0}, "chief_couplings": [{"pair": "Cr–Cr", "distance_Å": 4.6, "neighbours": 4, "spins": "opposed", "J_meV": -1.48}, {"pair": "Cr–Cr", "distance_Å": 5.67, "neighbours": 4, "spins": "opposed", "J_meV": -1.75}, {"pair": "Cr–Cr", "distance_Å": 5.67, "neighbours": 4, "spins": "parallel", "J_meV": -0.26}, {"pair": "Cr–Cr", "distance_Å": 6.51, "neighbours": 2, "spins": "parallel", "J_meV": -1.67}]}, "structure": {"cell": {"a": 4.605, "c": 9.289}, "sites": [["Bi", "2a", 0, 0, 0], ["Ga", "2a", 0, 0, 0.3336], ["Cr", "2a", 0, 0, 0.668], ["O", "4c", 0.1806, 0.1806, 0.5037], ["O", "4c", 0.1982, 0.1982, 0.8202], ["O", "4c", 0.209, 0.209, 0.1752]], "relaxed_in": "r²SCAN", "starting_structure": "a calculated one from the Alexandria database"}, "ground_state": {"method": "r²SCAN", "program": "dft", "energy_above_hull_meV_per_atom": 157, "magnetic_order": "antiferromagnetic"}, "notes_on_the_results": {"notes": ["They are fitted to E = −Σ J e·e over pairs of unit vectors, so a positive J favours parallel spins. There are 5 couplings, out to 9.3 Å, which take in those of longer bonds. Of the couplings, 1 is too small to tell from none, and taken as none. The fit has no separate term for 4 bonds within that reach, the shortest at 6.51 Å, so their couplings are either missing or taken in by others. The fit misses the energies by 0.24 meV per spin, where those energies span 13 meV per spin. So large a misfit could hide weak couplings that matter, so the results are rough.", "All of one atom's couplings add up to: Cr +8.51 meV. In such a sum each counts as positive where it favours this order. In the model, parallel spins lie 13 meV per spin above this order, with the structure held.", "In the model this order is stable against every small turn, so no spiral, canting or other order lies lower.", "Couplings that oppose this order cancel 34% of those that favour it. The Monte Carlo's figure is sensitive to errors in that share.", "The remaining notes are on the crystal's structure and ground state.", "The ground state's band edges weren't searched for again with spin–orbit coupling, so its gap with that may be too wide.", "Without a U, the gap in r²SCAN of a compound with moments on an open d shell can be several times too narrow."]}, "run_times": {"this_property": ["r²SCAN single point, 12 runs (36 atoms, spin-polarised): from 16 s (75 k-points) to 44 s (60 k-points) on 16 vCPUs (AMD EPYC), summing to 5.2 min.", "r²SCAN single point, 2 runs (18 atoms, 100 k-points, spin-polarised): 25 to 34 s each on 4 vCPUs (AMD EPYC).", "UppASD, classical Heisenberg Monte Carlo temperature scan with the model's ground state and spin waves (4 spins and 28 couplings per cell, supercells of some thousands of spins): 20 s on 16 vCPUs (AMD EPYC).", "Together these used 92 vCPU-minutes."]}}